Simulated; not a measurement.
{"formula": "BaGa4O7", "space_group": "P6_3/m", "property": "quasiparticle band gap", "method": {"name": "G₀W₀ from r²SCAN, without phonons or spin–orbit coupling, but for the values that name the coupling", "program": "dft", "known_error": "In our tests on 25 oxides such as SnO₂, CaO and LaAlO₃, G₀W₀ from r²SCAN missed 12 measured band gaps by 0.4 eV on average, either way, and lay 0.3 above 13 edges of absorption."}, "notes": ["For the gap with spin–orbit coupling, each band edge is moved as the coupling moves it in r²SCAN.", "Excitons absorb light below this gap: by some tens of meV in a covalent semiconductor, by up to several tenths of an eV in an oxide, and by 1 to 4 eV where molecular ions or separate groups, such as NO₂⁻ or VO₄³⁻, hold them.", "The DFT code gives the quasiparticle levels, and our own scripts extrapolate them in plane waves and k-points and interpolate them onto a denser mesh of k-points.", "Coordinates of k are in the reciprocal axes of the conventional cell."], "caution": "The crystal's structure or ground state is in some doubt; see the notes after the results.", "values": {"band_gap_eV": 5.62, "gap_type": "indirect, but nearly direct", "valence_top_at": "near k = (0.1, 0.1, 0)", "conduction_bottom_at": "Γ", "least_direct_gap_eV": 5.68, "least_direct_gap_at": "Γ", "numerical_error_eV": 0.08, "quasiparticle_weight_at_valence_top": 0.78, "quasiparticle_weight_at_conduction_bottom": 0.85, "gap_between_the_same_states_in_r²SCAN_eV": 3.82, "gap_between_the_same_states_with_bare_exchange_eV": 13.2, "band_gap_with_spin_orbit_eV": 5.62, "least_direct_gap_with_spin_orbit_eV": 5.67}, "structure": {"cell": {"a": 5.08, "c": 13.707}, "sites": [["Ba", "2c", "1/3", "2/3", 0.25], ["Ga", "4e", 0, 0, 0.115], ["Ga", "4f", "1/3", "2/3", 0.5067], ["O", "2a", 0, 0, 0.25], ["O", "12i", 0.0076, 0.3557, 0.081]], "relaxed_in": "r²SCAN", "starting_structure": "a guess, made by putting other elements into another crystal's structure, and relaxing or resizing it with learned potentials"}, "ground_state": {"method": "r²SCAN", "program": "dft", "energy_above_hull_meV_per_atom": 0, "band_gap_eV": 3.82, "magnetic_order": "none"}, "notes_on_the_results": {"notes": ["At their nearest, the two edges' k-points lie 0.26 Å⁻¹ apart.", "On 24 k-points, with the screening and the empty bands cut off at 100 eV, G₀W₀'s gap is an unconverged 5.22 eV. Extrapolating the mesh, from 9 and 24 points, changes that by −0.02 eV. Extrapolating the basis, by runs with harder PAW files and cutoffs of up to 260 eV on a coarser mesh, and by a remainder that is fitted to higher cutoffs in small cells, changes it by +0.42 eV. An edge lies between the mesh's points, where the correction is interpolated. The numerical error is about ±0.08 eV, mostly from the basis.", "Spin–orbit coupling changes r²SCAN's gap by under 0.02 eV.", "The remaining notes are on the crystal's structure and ground state.", "Learned potentials relaxed some other structures of this formula and put them higher, and DFT didn't calculate them, so one may still be lower."]}, "run_times": {"this_property": ["G₀W₀@r²SCAN quasiparticle energies with their ground state, 3 runs (24 atoms): from 34 s (9 k-points, 800 bands, 100 eV screening cutoff) to 73 s (4 k-points, 885 bands, 105 eV screening cutoff) on 4 vCPUs (Intel Xeon), summing to 2.4 min.", "G₀W₀@r²SCAN quasiparticle energies with their ground state, 2 runs (24 atoms): 28 s (4 k-points, 1,610 bands, 165 eV screening cutoff) and 55 s (24 k-points, 800 bands, 100 eV screening cutoff) on 16 vCPUs.", "G₀W₀@r²SCAN quasiparticle energies with their ground state (24 atoms, 4 k-points, 3,053 bands, 260 eV screening cutoff): 31 s on 60 vCPUs (Intel Xeon).", "r²SCAN single point with band energies, 2 runs (24 atoms, 50 k-points): 15 s (bands at 5 k-points) and 15 s (bands at 1 k-point) on 4 vCPUs (Intel Xeon).", "r²SCAN+SOC single point with band energies (24 atoms, 50 k-points, with a search for the band edges over many further k-points): 28 s on 16 vCPUs (Intel Xeon).", "Together these used 72 vCPU-minutes."]}}